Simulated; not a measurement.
{"formula": "CmPoBr", "space_group": "P4/nmm", "property": "electric field gradients and quadrupole couplings", "method": {"name": "r²SCAN+rVV10", "program": "dft", "known_error": "In our tests on 74 crystals, none a known magnet or with a U, 83 quadrupole couplings lay typically 10% from the measured ones, but small ones can be far off, and in four salts with nearly degenerate d orbitals Fe's Mössbauer splittings were mostly 1.6 to 3 times too large."}, "notes": ["The gradients are for atoms at rest. Vzz is the tensor's principal value of largest size. A coupling is the size of eQVzz/h, for the isotope's tabulated quadrupole moment Q (Stone, IAEA, INDC(NDS)-0833, 2021).", "Spin–orbit coupling is left out, which can move the gradients at and beside Cm and Po. In our tests it moved some heavy elements' by next to nothing, and Bi's in Bi₂Se₃ by over half.", "We haven't compared a gradient at Po with measurement, so the known error doesn't cover it.", "The gradients are those of the magnetic state, whose order, uneven filling of the orbitals or slight distortion can give a site a gradient or an asymmetry that the structure's symmetry forbids. Where it makes a site's atoms differ, the largest is given. An NQR line leaves out the hyperfine field of that order, which would split it.", "The remaining notes are on the crystal's structure and ground state.", "Nearly all the compounds of Cm and Po from which the hull is built are copies of like elements' compounds, so a missing competing phase is likelier than usual.", "Without spin–orbit coupling, the gap in r²SCAN+rVV10 of a compound of Pb, Bi or Po can be far wider than the real one, as it is in PbTe and Bi₂Te₃.", "With spin–orbit coupling a gap in r²SCAN+rVV10 is usually too narrow, so it needn't be nearer the real one than the gap without.", "r²SCAN+rVV10 can choose the wrong magnetic order, or give one to a crystal that really has none."], "caution": "The crystal's structure or ground state is in some doubt; see the notes after the results.", "values": {"sites": {"Cm": {"Vzz_1e21_V_per_m2": null}, "Po": {"Vzz_1e21_V_per_m2": -18.4, "asymmetry": 0.0}, "Br": {"Vzz_1e21_V_per_m2": 12.0, "asymmetry": 0.0, "Vzz_axis": "along c", "isotope": "79Br", "quadrupole_coupling_size_MHz": 89.8, "highest_NQR_line_MHz": 44.9}}}, "structure": {"origin_choice": 2, "cell": {"a": 4.609, "c": 8.392}, "sites": [["Cm", "2c", 0.25, 0.25, 0.2449], ["Po", "2c", 0.25, 0.25, 0.6345], ["Br", "2a", 0.75, 0.25, 0]], "relaxed_in": "r²SCAN+rVV10", "starting_structure": "a guess, made by putting other elements into another crystal's structure, with its cell estimated from like compounds, by learned potentials and a fit to DFT's volumes"}, "ground_state": {"method": "r²SCAN+rVV10", "program": "dft", "energy_above_hull_meV_per_atom": 45, "magnetic_order": "ferromagnetic", "kind_of_order_is_decided_in_this_method": false}, "notes_on_the_results": {"notes": ["In 10²¹ V/m², Vzz comes out as −11.2 (asymmetry 0.00) at Cm. That isn't given as a value, since the f shell may be partly filled, and this calculation can't be relied on for which of its orbitals are filled.", "By Löwdin's projections, Br's p orbital along the axis of Vzz holds 1.72 electrons, and the two across it 1.79 each on average. These counts move charge from anions to cations, so they compare only between sites with like neighbours, and to about 0.03 electron. In our tests an imbalance of under 0.2 electron followed the gradient poorly.", "The remaining notes are on the crystal's structure and ground state.", "The magnetic order is undecided, since the lowest states are too close to rank with confidence.", "The gap depends on the order: in r²SCAN+rVV10 and on the same k-points, another state, with opposed spins and no net moment, has a gap that is 0.43 eV wider."]}, "run_times": {"this_property": ["r²SCAN+rVV10 single point with electric field gradients (6 atoms, 192 k-points, spin-polarised): 77 s on 4 vCPUs (Intel Xeon).", "r²SCAN+rVV10 single point (6 atoms, 192 k-points, spin-polarised): 59 s on 4 vCPUs (Intel Xeon).", "Together these used 9.1 vCPU-minutes."]}}